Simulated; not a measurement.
{"formula": "AlWO4", "space_group": "C2/m", "property": "barrier to an ion's migration", "of": {"ion": "Al", "charge": 3, "mechanism": "interstitial", "path": "the easiest"}, "method": {"name": "HSE06 in a supercell, on paths from nudged elastic bands in the learned potential PET-MAD", "program": "The DFT code, with UPET 0.3.1 and ASE 3.30 for the paths", "known_error": "In our tests on 21 barriers of charged defects in insulators, nearly all of them vacancies, HSE06 missed the measured one by 0.16 eV on average and was too low in 17, where r²SCAN missed by 0.13 eV; none of those had a charge of over 2, for which supercells err more."}, "notes": ["The barrier is the least energy, above the lowest form of one isolated interstitial, at which the hops that were found join into an endless path. The energy to make the interstitial, its binding to other defects, and zero-point motion are left out.", "The potential's own values, the hops' lengths and the size corrections come from structures that the learned potential PET-MAD relaxed and DFT didn't. The potential was trained on r²SCAN, and has no notion of charge.", "Each energy has its own size correction, for the strain between the defect and its periodic copies, which the potential finds in a cell of 288 atoms.", "HSE06 samples the supercell's whole zone with one special k-point.", "Fixed settings of the search for hops, unless a run says otherwise: BFGS relaxes the defect's forms to 0.015 eV/Å or for 150 steps, whichever comes first. A band starts with 5 to 9 images between its ends, and has springs of 1 eV/Å² and the improved tangent. FIRE moves it to 0.3 eV/Å or for 25 steps, and then, with its top image climbing and looser limits for the others, to 0.04 eV/Å or for 80 steps. A band that passes a resting place is split there. A top image that hasn't settled is then moved on its own, by BFGS. A hop is given up if its ends relax to other places, if over 0.12 eV/Å is left on its top image, or if an atom jumps over 2.2 Å between images. In a larger cell BFGS relaxes each form and saddle to 0.01 eV/Å or for 110 steps, with a saddle kept from moving along its band. Any band still running 120 minutes into the search is stopped, and so is any relaxation at 180 minutes.", "Fixed settings of DFT's correction of a hop: it takes up to 10 quasi-Newton steps, which start from the potential's force constants and move no atom over 0.2 Å. They end once the next is predicted to change the energy by under 0.02 eV, or 0.06 after the last that is allowed, and that change is added. A saddle whose first forces reach 0.15 eV/Å (rms) is also tested by a step off it, if any step is left. HSE06 takes its own such steps after the semilocal functional's, from that one's geometry and force constants wherever it has settled the cell.", "The values leave out spin–orbit coupling.", "The remaining notes are on the crystal's structure and ground state.", "In our tests on oxides, the gap in r²SCAN with a U missed measured ones by 0.5 eV on average, and was about as often too wide as too narrow."], "caution": "Some of these results are doubtful; see the notes after them.", "values": {"barrier_eV": 0.5, "path_crosses_the_crystal": "along b", "hops_calculated_in_DFT": [{"between": "form C and form A", "length_Å": 1.43, "direction": "along b", "saddle_above_the_lowest_form_eV": 0.5}], "energy_above_the_lowest_form_eV": {"form C": 0.0, "form B": 0.06, "form A": 0.07}, "neighbours_of_the_moving_ion": {"at_the_limiting_saddle": "4 O at 1.74 Å, 1 more O at 2.56 Å and 2 Al at 2.59 to 2.66 Å", "nearest_other_atom_there": "O at 2.64 Å", "nearest_O_there_had_they_not_moved": "1.76 to 1.84 Å"}, "size_correction_in_the_barrier_eV": -0.04, "by_the_learned_potential_alone": {"barrier_eV": 0.6, "energies_along_the_limiting_hop_without_size_correction_eV": [0.06, 0.19, 0.45, 0.6, 0.51, 0.2, 0.0], "limiting_hop_bows_by_Å": 0.0}}, "structure": {"cell": {"a": 9.114, "b": 5.726, "c": 4.563, "beta": 92.34}, "sites": [["Al", "4i", 0.2393, 0, 0.5107], ["W", "4g", 0, 0.272, 0], ["O", "4i", 0.0972, 0, 0.8008], ["O", "4i", 0.3849, 0, 0.2219], ["O", "8j", 0.1506, 0.2544, 0.3028]], "relaxed_in": "r²SCAN+U (U = 3 eV on W)", "starting_structure": "a measured one from the Crystallography Open Database"}, "ground_state": {"method": "r²SCAN+U", "program": "dft", "energy_above_hull_meV_per_atom": 0, "magnetic_order": "none"}, "notes_on_the_results": {"notes": ["The supercell has 72 atoms and repeats every 9.1 Å, with the crystal's lattice held. The interstitial is made by adding Al³⁺, against a uniform background charge, so no polaron goes with it. A real interstitial may take a lower charge than that. The lattice is r²SCAN+U's, and HSE06's own could give another barrier. The potential has no notion of charge, so its own energies may be those of another charge.", "As the potential relaxes it, without DFT, the interstitial can rest in several forms. Form A is at (0.25, 0.25, 0.00), with 6 O at 1.76 to 1.95 Å and 2 W at 2.55 Å. Form B, which is 0.07 eV higher, is at (0.00, 0.24, 0.50), with 6 O at 1.77 to 1.95 Å and 2 W at 2.56 Å. Form C, which is 0.09 eV higher, is at (0.74, 0.50, 0.01), with 6 O at 1.76 to 1.95 Å and 2 Al at 2.52 Å. Form D, which is 0.18 eV higher, is at (0.50, 0.00, 0.50), with 6 O at 1.77 to 1.92 Å and 2 Al at 2.57 Å.", "For comparison, r²SCAN+U by the DFT code puts the limiting saddle 0.54 eV above the same form of the interstitial, with the same correction for the cell's size, where HSE06 has 0.50.", "On the interstitial as r²SCAN+U had relaxed it, HSE06 found forces of 0.30 eV/Å (rms), and took 1 step, which moved atoms by up to 0.02 Å. On the saddle as r²SCAN+U had relaxed it, HSE06 found forces of 0.30 eV/Å (rms), and took 1 step, which moved atoms by up to 0.01 Å.", "In the supercell the potential has 0.60 eV for the saddle that limits its own easiest path, and on the same structures, with no atom moved, a second potential, PET-OMat, has 0.65 eV.", "The search follows a limited number of forms and hops, and can miss a lower path. Of 40 candidate hops, 23 were followed to a saddle, and 18 of those proved to be several hops in a row.", "The remaining notes are on the crystal's structure and ground state.", "One compound that might be among its lowest competing phases, W₈O₂₁ (from the Materials Project, space group Pbam, with 116 atoms in its primitive cell), went uncalculated, so the energy above the hull may be too low."]}, "run_times": {"this_property": ["HSE06 single point, 10 runs: from 10 s (12 atoms, 50 k-points) to 31 s (73 atoms, 1 k-point, charged cell) on 16 vCPUs (AMD EPYC), summing to 4.2 min.", "The learned potential PET-MAD, relaxations and nudged elastic bands for an interstitial's hops (73 atoms, at least 23 paths, minima and saddles relaxed again with 289 atoms): 1.9 h on 16 vCPUs (AMD EPYC).", "The learned potential PET-MAD, finite-difference Hessian to precondition DFT's steps, 4 runs (73 atoms): 85 to 87 s each on 4 vCPUs (AMD EPYC), summing to 5.7 min.", "r²SCAN+U single point, 13 runs (73 atoms, 1 k-point, charged cell): 12 to 39 s each on 4 vCPUs, summing to 5.6 min.", "Together these used 33 vCPU-hours."]}}